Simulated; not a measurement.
{"reaction": "Sn(NEtMe)4 → Sn(NHMe)(NEtMe)3 + C2H4", "what": "Loss of an alkene from NEtMe in tetrakis(ethylmethylamido)tin, in the gas", "ligands": {"NEtMe": "ethylmethylamido", "NHMe": "methylamido"}, "about": "Each species is calculated as one uncharged molecule in vacuum, in its lowest form found, whatever its form in a real solid, liquid or vapour. Molecules are chosen to fill series, and some have never been made.", "series": ["Loss of an alkene from NEtMe in M(NEtMe)4, in the gas", "Loss of an alkene from X in SnX4, in the gas", "Loss of an alkene from NEtMe in Sn(NEtMe)Z3, in the gas"], "method": {"program": "The DFT code, in Gaussian basis sets, with all electrons and scalar relativity (X2C).", "structures": "Shapes, conformers and spins were searched with the learned potential OrbMol-v2. The lowest few of each spin were then relaxed in PBE0-D3(BJ), which also gave the harmonic vibrations. That used x2c-TZVPPall on C and H, and the energies' basis on other atoms.", "energies": "Single points on those structures, each with a search for lower electronic states, in x2c-TZVPPall (quadruple zeta from K on) with added diffuse functions, and with no counterpoise correction. Open shells are unrestricted, and so is a singlet where that lowers it. Each species has the spin that is lowest in ωB97M-V, which is the main method. ωB97M(2) is a double hybrid.", "thermal_terms": "An ideal gas at 1 bar, of rigid rotors with PBE0-D3(BJ)'s unscaled harmonic vibrations. The entropy of modes under about 100 cm⁻¹ is damped by Grimme's formula. Only one conformer counts, so entropies and free energies of floppy molecules are rough. All the methods share these terms, and the spin–orbit shift.", "charges_and_bond_orders": "Intrinsic charges and spin populations come from the DFT code's own form of intrinsic atomic orbitals, and bond orders are Wiberg–Mayer indices in similar orbitals.", "spin_orbit_coupling": "Its shift is that of self-consistent two-component PBE0, in a triple-zeta basis with spin–orbit core potentials on heavy atoms. A light degenerate radical has its first-order lowering instead, and a free F, Cl or Br atom has its hydride's shift plus that lowering (an atom's from the DFT code's built-in PBE atom)."}, "check_against_measurements": "This kind of step is unchecked, as the check had no such case. On 16 measured enthalpies of reductive elimination (of H2, CH4, SiH4 or a halogen, mostly from groups 13 and 14), ωB97M-V is off by a mean of 11 kJ/mol (3.7%), and passes the marks that were set beforehand.", "check_of_the_search": "Of 139 random reactions that were searched again, with 2.5 times the effort and other random starts, 0 of 263 species and 2 of 32 saddles came out over 4 kJ/mol lower. The largest fall in a barrier was 41 kJ/mol (13%). The reaction enthalpies moved by a mean of 0.1 kJ/mol (0.04%). That leaves out 1 whose repeat hadn't ended.", "products_less_reactants": {"enthalpy_at_298_K_kJ_per_mol": {"ωB97M-V": 83.0, "PBE0-D3(BJ)": 93.5, "r²SCAN-D4": 85.3, "ωB97M(2)": 82.6}, "agreement": "The 4 values agree on its sign. They span 11 kJ/mol, or 13% of ωB97M-V's.", "its_parts_kJ_per_mol": {"ωB97M-V electronic energy": 92.2, "spin–orbit shift": 0.0, "PBE0-D3(BJ) zero-point energy": -12.9, "heating to 298 K": 3.6}, "PBE0-D3(BJ)_entropy_at_298_K_J_per_mol_K": 174, "ωB97M-V_Gibbs_energy_at_1_bar_kJ_per_mol": {"298 K": 31, "500 K": -5, "700 K": -40}, "D3(BJ)_dispersion's_part_of_PBE0's_value_kJ_per_mol": 20.8}, "barrier": {"path": "One step, in the reactant's spin, in which a hydrogen moves from the alkyl group's second carbon to the ligand's donor atom, whose bond to that group breaks. No other mechanism was searched, and one may be faster.", "search": "It's the lowest found in 48 tries with the learned potential OrbMol-v2, refined in PBE0-D3(BJ). Only the potential's own saddle, which lies close by, was followed downhill to both sides.", "check_against_measurements": "This kind of step is unchecked, as the check had no such case. A check on 9 measured activation energies (of β-hydride elimination from alkyls of B, Al and Ga, and of the decay of SiH4, Si2H6 and GeH4) missed its marks, as only 5 gave a saddle in PBE0. With ωB97M-V added for such saddles, 9 of the same cases give one, and ωB97M-V is off by a mean of 10 kJ/mol (6.3%), and most on Si2H6, whose saddle lies under its products. Its changes between like molecules are 83% off, and too few are clear for a verdict.", "from_the_separate_reactants_to_the_saddle_without_tunnelling": {"enthalpy_at_298_K_kJ_per_mol": {"ωB97M-V": 264.6, "PBE0-D3(BJ)": 251.8, "r²SCAN-D4": 244.5, "ωB97M(2)": 261.1}, "agreement": "The 4 values agree on its sign. They span 20 kJ/mol, or 8% of ωB97M-V's.", "its_parts_kJ_per_mol": {"ωB97M-V electronic energy": 278.8, "spin–orbit shift": 0.0, "PBE0-D3(BJ) zero-point energy": -14.0, "heating to 298 K": -0.3}, "PBE0-D3(BJ)_entropy_at_298_K_J_per_mol_K": 2, "ωB97M-V_Gibbs_energy_at_1_bar_kJ_per_mol": {"298 K": 264, "500 K": 264, "700 K": 264}, "D3(BJ)_dispersion's_part_of_PBE0's_value_kJ_per_mol": 3.0}, "saddle_in_PBE0-D3(BJ)": {"imaginary_wavenumber_cm⁻¹": 1053, "breaking": [{"bond": "C–H", "length_Å": 1.707, "order": 0.3}, {"bond": "N–C", "length_Å": 1.547, "order": 0.87}], "forming": [{"bond": "N–H", "length_Å": 1.149, "order": 0.56}], "moving_hydrogen's_intrinsic_charge_e": 0.27, "centre's_intrinsic_charge_e": 1.43, "atoms_Å": "Sn 0.000 0.000 0.000; C -3.274 -1.574 -0.564; C -2.147 -1.333 -1.560; N -0.805 -1.524 -1.047; C -0.486 -2.892 -0.705; H -4.246 -1.407 -1.034; H -3.262 -2.596 -0.181; H -3.191 -0.894 0.289; H -2.230 -0.313 -1.949; H -2.279 -2.002 -2.422; H -1.111 -3.312 0.095; H 0.555 -2.988 -0.386; H -0.613 -3.530 -1.589; C -1.908 2.493 2.855; C -1.960 1.399 1.801; N -0.768 0.572 1.782; C -0.699 -0.372 2.874; H -1.823 2.079 3.861; H -1.050 3.147 2.687; H -2.816 3.099 2.823; H -2.089 1.860 0.817; H -2.858 0.781 1.969; H -1.584 -1.025 2.927; H -0.609 0.138 3.839; H 0.177 -1.019 2.777; C 3.209 -2.584 -0.097; C 2.768 -1.276 -0.658; N 1.913 -0.744 0.517; C 2.697 0.126 1.405; H 2.915 -3.457 -0.677; H 4.258 -2.638 0.186; H 2.060 -1.815 0.904; H 2.112 -1.350 -1.530; H 3.535 -0.526 -0.868; H 3.575 -0.435 1.737; H 2.106 0.419 2.272; H 3.026 1.026 0.884; C 1.559 3.417 -0.873; C 0.125 2.933 -0.713; N -0.144 1.599 -1.206; C 0.030 1.428 -2.630; H 1.669 4.424 -0.465; H 2.253 2.761 -0.344; H 1.862 3.450 -1.921; H -0.145 2.974 0.345; H -0.547 3.634 -1.229; H 1.057 1.604 -2.974; H -0.624 2.121 -3.175; H -0.240 0.413 -2.924"}}, "rates": {"method": "Transition-state theory for this one path, with no tunnelling or recrossing. It's capped where the step or its reverse would outrun the collisions of hard spheres 5 Å across. It's the forward rate alone, in the high-pressure limit, so a small molecule at a reactor's pressure can be far slower, and a surface far faster. The rates aren't checked against measurements, and an error of 10 kJ/mol changes one 8-fold at 300 °C. The methods share their entropies, whose error can be tenfold too, and isn't in the spread.", "200 °C": {"log10_of_the_rate_per_s": {"ωB97M-V": -16.2, "PBE0-D3(BJ)": -14.7, "r²SCAN-D4": -13.9, "ωB97M(2)": -15.8}, "spread_across_methods_in_powers_of_ten": 2.2, "in_ωB97M-V": {"set_by": "the saddle", "ΔH_kJ_per_mol": 265, "log10_of_the_prefactor_of_exp(−ΔH/RT)_per_s": 13.1}}, "300 °C": {"log10_of_the_rate_per_s": {"ωB97M-V": -11.0, "PBE0-D3(BJ)": -9.8, "r²SCAN-D4": -9.2, "ωB97M(2)": -10.7}, "spread_across_methods_in_powers_of_ten": 1.8, "in_ωB97M-V": {"set_by": "the saddle", "ΔH_kJ_per_mol": 265, "log10_of_the_prefactor_of_exp(−ΔH/RT)_per_s": 13.1}}, "400 °C": {"log10_of_the_rate_per_s": {"ωB97M-V": -7.4, "PBE0-D3(BJ)": -6.4, "r²SCAN-D4": -5.8, "ωB97M(2)": -7.1}, "spread_across_methods_in_powers_of_ten": 1.6, "in_ωB97M-V": {"set_by": "the saddle", "ΔH_kJ_per_mol": 265, "log10_of_the_prefactor_of_exp(−ΔH/RT)_per_s": 13.2}}}, "species": [{"species": "Sn(NEtMe)4", "name": "tetrakis(ethylmethylamido)tin", "formula": "C12H32N4Sn", "spin": "singlet", "starts_relaxed": {"by the learned potential": 48, "by DFT, until clearly higher": 2}, "in_PBE0-D3(BJ)": {"bonds_to_the_centre": [{"ligand": "NEtMe", "count": 3, "distances_Å": {"Sn–N": 2.018}, "bond_order": 0.78, "relaxed_force_constant_N_per_m": 256, "ligand's_intrinsic_charge_e": -0.38}, {"ligand": "NEtMe", "count": 1, "distances_Å": {"Sn–N": 2.042}, "bond_order": 0.75, "relaxed_force_constant_N_per_m": 233, "ligand's_intrinsic_charge_e": -0.36}], "angles_degrees": {"N–Sn–N": [105, 106, 110, 111, 112, 113]}, "centre's_charge_e": {"intrinsic": 1.46, "Bader": 2.18}, "dipole_moment_D": 0.57, "highest_filled_level_eV": -5.69, "orbital_gap_eV": 5.45, "zero_point_energy_kJ_per_mol": 1156.3, "entropy_at_298_K_J_per_mol_K": 709, "strongest_harmonic_infrared_bands_[cm⁻¹,km/mol]": [[1027, 174], [1248, 113], [2947, 359], [2956, 237], [3119, 110]], "atoms_Å": "Sn 0.000 0.000 0.000; C 0.684 3.050 -2.787; C -0.278 1.995 -2.262; N 0.382 0.789 -1.817; C 0.802 -0.088 -2.881; H 1.388 3.345 -2.006; H 1.262 2.679 -3.636; H 0.142 3.938 -3.118; H -1.015 1.757 -3.048; H -0.850 2.413 -1.429; H 1.222 -1.015 -2.481; H -0.028 -0.366 -3.549; H 1.583 0.365 -3.505; C -3.340 1.903 1.763; C -2.109 1.021 1.899; N -1.036 1.402 1.007; C -0.315 2.582 1.422; H -3.730 1.859 0.744; H -3.115 2.947 1.991; H -4.125 1.578 2.450; H -1.766 1.042 2.947; H -2.387 -0.016 1.693; H -0.957 3.470 1.408; H 0.522 2.782 0.749; H 0.100 2.491 2.439; C -3.000 -0.656 -1.236; C -2.082 -1.856 -1.138; N -1.079 -1.731 -0.100; C -0.332 -2.959 0.060; H -2.450 0.261 -1.468; H -3.539 -0.499 -0.301; H -3.731 -0.803 -2.032; H -2.686 -2.746 -0.913; H -1.625 -2.048 -2.125; H 0.451 -2.847 0.811; H 0.148 -3.303 -0.871; H -0.997 -3.765 0.395; C 0.793 -0.863 3.005; C 1.991 -0.991 2.090; N 1.820 -0.306 0.835; C 2.987 -0.369 -0.008; H 0.977 -1.375 3.951; H -0.105 -1.312 2.567; H 0.577 0.185 3.221; H 2.223 -2.061 1.940; H 2.872 -0.570 2.597; H 3.259 -1.398 -0.296; H 3.855 0.058 0.511; H 2.831 0.211 -0.918"}}, {"species": "Sn(NHMe)(NEtMe)3", "name": "tris(ethylmethylamido)(methylamido)tin", "formula": "C10H28N4Sn", "spin": "singlet", "starts_relaxed": {"by the learned potential": 80, "by DFT, until clearly higher": 2}, "in_PBE0-D3(BJ)": {"bonds_to_the_centre": [{"ligand": "NHMe", "count": 1, "distances_Å": {"Sn–N": 2.025}, "bond_order": 0.8, "relaxed_force_constant_N_per_m": 257, "ligand's_intrinsic_charge_e": -0.37}, {"ligand": "NEtMe", "count": 3, "distances_Å": {"Sn–N": 2.024}, "bond_order": 0.79, "relaxed_force_constant_N_per_m": 262, "ligand's_intrinsic_charge_e": -0.36}], "angles_degrees": {"N–Sn–N": [103, 104, 105, 120, 123]}, "centre's_charge_e": {"intrinsic": 1.47, "Bader": 2.16}, "dipole_moment_D": 0.3, "highest_filled_level_eV": -5.76, "orbital_gap_eV": 5.47, "zero_point_energy_kJ_per_mol": 1009.2, "entropy_at_298_K_J_per_mol_K": 665, "strongest_harmonic_infrared_bands_[cm⁻¹,km/mol]": [[1022, 224], [1229, 166], [2970, 174], [2988, 270], [3124, 116]], "atoms_Å": "Sn 0.000 0.000 0.000; C 2.238 -1.973 -0.349; N 1.885 -0.697 0.251; H 1.459 -2.707 -0.133; H 2.363 -1.946 -1.440; H 3.167 -2.356 0.083; H 2.589 0.003 0.068; C -2.199 2.458 1.682; C -1.141 2.703 0.614; N 0.054 1.892 0.716; C 0.874 2.184 1.867; H -2.556 1.426 1.645; H -1.812 2.642 2.686; H -3.057 3.117 1.532; H -0.840 3.760 0.643; H -1.588 2.538 -0.371; H 0.376 2.017 2.834; H 1.775 1.568 1.862; H 1.191 3.235 1.845; C -0.962 -1.259 3.324; C -0.682 -2.063 2.060; N -1.135 -1.459 0.824; C -2.568 -1.419 0.671; H -2.028 -1.068 3.456; H -0.609 -1.794 4.208; H -0.449 -0.294 3.288; H 0.395 -2.237 1.987; H -1.153 -3.052 2.149; H -3.092 -0.850 1.453; H -2.836 -0.968 -0.287; H -2.978 -2.437 0.683; C -2.432 -0.819 -3.387; C -1.140 -0.982 -2.600; N -0.769 0.204 -1.857; C -0.299 1.295 -2.678; H -2.684 -1.746 -3.906; H -3.257 -0.562 -2.720; H -2.350 -0.032 -4.138; H -1.255 -1.814 -1.900; H -0.334 -1.272 -3.295; H 0.082 2.105 -2.054; H 0.511 0.988 -3.359; H -1.102 1.714 -3.296"}}, {"species": "C2H4", "name": "ethylene", "formula": "C2H4", "smiles": "C=C", "spin": "singlet"}], "run_times": ["search over shapes, conformers and spins, with the learned potential OrbMol-v2, 3 runs (6 to 49 atoms): 14 to 1,406 s each on 4 vCPUs (AMD EPYC).", "PBE0-D3(BJ) relaxations and vibrations, in the DFT code (49 atoms): 687 s on 32 vCPUs (AMD EPYC).", "single points in four functionals, with PBE0's charges and bond orders, in the DFT code, 2 runs (49 atoms): 273 to 277 s each on 32 vCPUs (AMD EPYC).", "PBE0-D3(BJ) relaxations and vibrations, in the DFT code (43 atoms): 853 s on 16 vCPUs (AMD EPYC).", "single points in four functionals, with PBE0's charges and bond orders, in the DFT code (43 atoms): 342 s on 16 vCPUs (AMD EPYC).", "PBE0-D3(BJ) relaxations and vibrations, in the DFT code (6 atoms): 10 s on 4 vCPUs (AMD EPYC).", "single points in four functionals, with PBE0's charges and bond orders, in the DFT code (6 atoms): 17 s on 4 vCPUs (AMD EPYC).", "PBE0 single points without and with spin–orbit coupling, in the DFT code, 3 runs (43 to 49 atoms): 33 to 64 s each on 16 vCPUs (AMD EPYC).", "PBE0 single points without and with spin–orbit coupling, in the DFT code (6 atoms): 3 s on 4 vCPUs (AMD EPYC).", "search for the saddle point, with the learned potential OrbMol-v2 (49 atoms): 2,818 s on 4 vCPUs (AMD EPYC).", "PBE0-D3(BJ) saddle search and vibrations, in the DFT code (49 atoms): 397 s on 32 vCPUs (AMD EPYC)."]}